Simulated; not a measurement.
{"formula": "ZrVP", "space_group": "P4/nmm", "property": "optical response and colour of a metal", "method": {"name": "r²SCAN", "program": "dft", "known_error": "In our tests on 21 metals, its reflectance near 633 nm missed the measured one by 4 percentage points in the median, but by 19 to 28 in copper, TiN and AuAl₂, and in an earlier test by 38 in VN."}, "notes": ["The spectrum is that of independent particles, without local fields or spin–orbit coupling. The free electrons' damping isn't calculated, but taken as 0.1 eV. The transitions between bands are smeared by 0.1 eV, and their lifetimes, which would smooth peaks and dips, are left out.", "A reflectance is a flat surface's at normal incidence, and the colour is that of its mirror reflection in daylight. They and ε are means over polarisations. The film is free-standing and has that mean ε, and the sunlight is AM1.5G. The sphere is far smaller than the wavelength, and a value for a range is a mean over photon energy.", "The lowest plasmon is taken as the first energy at which ε₁ rises through zero with an ε₂ under 2, or under 5 if that zero is sharp. The strongest peak of energy loss can lie far higher. Over 8 eV ε₁ often grazes zero, so the plasmon can be many eV wide, and another zero could have counted. Its energy hasn't been tested against measurement."], "structure": {"origin_choice": 2, "cell": {"a": 3.622, "c": 7.028}, "sites": [["Zr", "2c", 0.25, 0.25, 0.3563], ["V", "2a", 0.75, 0.25, 0], ["P", "2c", 0.25, 0.25, 0.756]], "relaxed_in": "r²SCAN", "starting_structure": "a calculated one from the Alexandria database"}, "values": {"unscreened_plasma_energy_of_free_electrons_eV": 3.75, "least_unscreened_plasma_energy_over_polarisations_eV": 3.0, "polarisation_of_plasmon_and_onset": "across c", "lowest_plasmon_eV": 19.73, "interband_onset_eV": null, "reflectance_percent": {"450 nm": 54, "550 nm": 56, "633 nm": 55, "650 nm": 56}, "permittivity_at_633_nm": {"ε1": 1.7, "ε2": 23}, "interband_ε2": {"0.5 eV": 57, "0.75 eV": 36, "1 eV": 28, "1.25 eV": 29, "1.5 eV": 30, "2 eV": 23, "3 eV": 18, "5 eV": 8.7}, "colour_CIELAB": {"L*": 79, "a*": -1, "b*": 1, "C*": 1}, "sunlight_absorbed_by_an_opaque_piece_percent": 42, "daylight_through_a_10_nm_film_percent": 20, "width_of_hyperbolic_range_eV": 0.0, "absorption_of_a_small_sphere_in_water_um2_per_um3": {"400 to 700 nm": 13, "700 to 1350 nm": 4.7}, "mean_interband_ε2_from_800_to_2500_nm": 33}, "ground_state": {"method": "r²SCAN", "program": "dft", "energy_above_hull_meV_per_atom": 12, "magnetic_order": "none"}, "notes_on_the_results": {"notes": ["The free electrons' plasma energy is 3.75 eV (4.1 across c and 3.0 along c). The plasmon is given for light polarised across c, where the crystal conducts best. That polarisation's ε₁ first rises through zero at 1.05 eV, but with an ε₂ of 22 that is too damped to count as a plasmon. The lowest zero that is sharp, or has little loss, is the plasmon at 19.73 eV.", "For light polarised across c, the ε₂ of the transitions between bands is already over 1 at 0.3 eV, the lowest energy that is looked at, so no onset is given. A clear window, in which it stays under 1 just above the plasmon, is looked for only where the plasmon lies under 5 eV.", "At 633 nm, by axis, ε is 5.8 + 22i across c and −6.4 + 26i along c. Depending on the polarisation, it reflects 51% across c and 63% along c, a contrast of 11 points by the unrounded values.", "The absorption of a small sphere of it in water has no strong, clear peak between 0.5 and 5 eV, but rises to 47 μm² per μm³ by 5 eV. The sphere's plasmon needs ε₁ near −3.5 and a small ε₂.", "From 5.64 eV to 7.01 eV, ε₁ is negative for one polarisation and positive for another, and that is the widest of several such stretches. But to count as hyperbolic it has to be larger in size than ε₂ in both, and no such range is 0.05 eV wide. Within that stretch it comes nearest at 5.88 eV, where ε is −0.92 + 8.9i across c and 3.8 + 7.6i along c.", "The remaining notes are on the crystal's structure and ground state.", "The crystal's relaxation began in space group Pmmn with 6 atoms in the primitive cell, and ended within 0.03 Å of the higher symmetry of space group P4/nmm.", "The crystal lies 12 meV per atom above another structure of this formula, a measured one (COD 1534680) in space group Pnma."]}, "run_times": {"this_property": ["r²SCAN single point with independent-particle optics (6 atoms, 648 k-points, 324-point k-mesh for the optics, 81 bands, k·p interpolation between the k-points): 34 s on 4 vCPUs (AMD EPYC)."]}}